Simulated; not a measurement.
{"formula": "SrVHTeO6", "space_group": "P2_1/c", "property": "Bader charges", "method": {"name": "r²SCAN, with Bader's analysis of the density", "program": "our DFT code", "known_error": "In our tests on over 100 crystals, our DFT code's and VASP's mean charges of an element differed by 0.01 e in the median, and by about 0.3 e at most, in perchlorates, where our DFT code's match a calculation with all the electrons."}, "notes": ["Sites are numbered by element in the order of the structure's list, and are given only where an element's atoms differ by 0.05 e or more.", "A Bader charge is not an oxidation state: in a salt it's usually smaller, and in an alloy it also counts how the atoms share the space.", "Our own script averages the atoms' charges, and gives any maximum of the density on a bond between two like atoms of a non-metal or metalloid to those atoms.", "The values leave out spin–orbit coupling.", "The remaining notes are on the crystal's structure and ground state.", "In our tests on thirteen oxides of pentavalent V, the gap in r²SCAN was from 13% narrower than the measured one to 30% wider, and more often wider."], "values": {"mean_charges_e": {"Sr": 1.69, "V": 2.25, "H": 0.64, "Te": 2.44, "O": -1.17}, "charges_of_unlike_sites_e": {"O1": -1.26, "O2": -1.26, "O3": -1.06, "O4": -1.18, "O5": -1.19, "O6": -1.06}, "mean_basin_volumes_Å3": {"Sr": 17.1, "V": 7.6, "H": 1.6, "Te": 17.9, "O": 16.3}}, "structure": {"cell": {"a": 7.011, "b": 6.848, "c": 12.049, "beta": 101.08}, "sites": [["Sr", "4e", 0.0958, 0.0201, 0.3377], ["V", "4e", 0.3429, 0.1605, 0.6407], ["H", "4e", 0.0844, 0.5409, 0.4075], ["Te", "4e", 0.3055, 0.6592, 0.5784], ["O", "4e", 0.0855, 0.6377, 0.641], ["O", "4e", 0.1648, 0.661, 0.4224], ["O", "4e", 0.2109, 0.1922, 0.7399], ["O", "4e", 0.22, 0.5178, 0.0516], ["O", "4e", 0.3487, 0.1239, 0.0591], ["O", "4e", 0.4371, 0.5751, 0.8024]], "relaxed_in": "r²SCAN", "starting_structure": "a calculated one from the Materials Cloud three-dimensional crystals database, as copied in the data set Massive Atomic Diversity"}, "ground_state": {"method": "r²SCAN", "program": "our DFT code", "energy_above_hull_meV_per_atom": 0, "magnetic_order": "none"}, "run_times": {"this_property": ["Our DFT code, r²SCAN single point with Bader charges (40 atoms, 72 k-points): 28 s on 16 vCPUs (AMD EPYC)."]}}